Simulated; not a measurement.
{"formula": "CeC2", "space_group": "I4/mmm", "property": "relaxed structure and ground state", "method": {"name": "vdW-DF2", "program": "VASP 6.6.1", "in_general": "The crystal is relaxed with density functional theory in VASP, a plane-wave PAW code, using vdW-DF2, a nonlocal van der Waals functional, with spin. DFT starts from a learned potential's guess (PET-MAD or PET-OMat) where that lies near the starting structure, and from the starting structure too where the guess goes far. A few collinear magnetic orders are tried wherever a moment survives, and the relaxation keeps the starting symmetry unless such an order lowers it. All this is at 0 K, for perfectly ordered crystals, without zero-point energy, spin–orbit coupling or a Hubbard U. VASP gives the energies, forces and stresses, and our own optimiser moves the atoms and the cell, with the stress corrected for the finite cutoff.", "caveats": ["A partly filled f shell can have several states, which VASP didn't search, so this one may not be the lowest. We haven't tested this functional against measurements on such crystals."]}, "notes": ["Ce's 4f electrons are in the valence. Functionals often place such levels poorly, and we haven't tested vdW-DF2 on them.", "A partly filled f shell can have several states, which VASP didn't search, so this one may not be the lowest. We haven't tested this functional against measurements on such crystals."], "caution": "Some of these results are doubtful; see the notes after them.", "values": {"volume_Å3_per_atom": 17.0, "density_g_per_cm3": 5.35, "formation_energy_eV_per_atom": -0.399, "band_gap_eV": 0.0, "magnetic_order": "antiferromagnetic", "net_spin_moment_μB_per_formula_unit": 0.0, "largest_atomic_spin_moment_μB": 0.82}, "structure": {"cell": {"a": 3.947, "c": 6.547}, "sites": [["Ce", "2a", 0, 0, 0], ["C", "4e", 0, 0, 0.4012]], "relaxed_in": "vdW-DF2", "starting_structure": "a measured one from the Crystallography Open Database", "before_relaxation": {"space_group": "I4/mmm", "cell": {"a": 3.875, "c": 6.477}, "sites": [["Ce", "2a", 0, 0, 0], ["C", "4e", 0, 0, 0.4011]]}}, "measured": ["Measured at an unlisted temperature: a = 3.875 Å and c = 6.477 Å (Atoji, Journal of Chemical Physics 46, 1891, 1967; COD 1528322). The relaxed volume is 4.9% larger. In the measured cell, the relaxed fractional coordinates put every atom within 0.01 Å of its measured place."], "notes_on_the_results": {"notes": ["Relaxed CeC₂: space group I4/mmm, 3 atoms in the primitive cell, 17.00 Å³ per atom, 5.35 g/cm³", "Neighbours: Ce has 10 C (2 at 2.63 and 8 at 2.86 Å) and 4 Ce at 3.95 Å. C has 1 C at 1.29 Å and 5 Ce (1 at 2.63 and 4 at 2.86 Å).", "Formation energy: −0.399 eV per atom, from fcc Ce (space group Fm-3m) and graphite (space group P6_3/mmc).", "Magnetism: undecided, since the lowest states are too close to rank with confidence. One has a net moment of 1.0 μB per formula unit, and the results here are for another, which is antiferromagnetic, with no net moment. Spins are parallel out to 3.95 Å, and opposed in all of the Ce–Ce pairs at 4.30 Å and in none at 5.58 Å. The spins form alternating (001) layers, 3.3 Å apart. The moments within atomic spheres, whose radii are about 0.4 of each atom's shortest bond and so grow with it, are Ce ±0.82 μB.", "This is the lowest state found from nine collinear starts. On the structure relaxed from parallel spins, rougher runs with fewer k-points give the states these energies in meV per Ce, by the share of Ce–Ce pairs that are opposed: this order (none at 3.95 Å, all at 4.30 Å and none at 6.54 Å), −5.1; parallel, 0; none at 3.95 Å, half at 4.30 Å and all at 6.54 Å, +0.3; all at 3.95 Å, half at 4.30 Å and none at 6.54 Å, +5.3. With each relaxed and with the full k-points, this state lies 3.9 meV per Ce below parallel spins. The list leaves out further states, from +6.2 up.", "Band gap (vdW-DF2): none, so it is a metal. The density of states at the Fermi level, averaged over about 0.1 eV, is 1.23 per eV per atom."]}, "run_times": {"this_calculation": ["VASP, vdW-DF2 single point, 12 runs: from 22 s (3 atoms, 5×5×5 k-mesh, spin-polarised, light settings) to 6.5 min (12 atoms, 128 k-points, spin-polarised, light settings) on 16 vCPUs, summing to 26 min.", "The learned potential PET-OMat, finite-difference Hessian to precondition DFT's relaxation, 3 runs: from 11 s to 13 s (both of those: 3 atoms) on 4 vCPUs (AMD EPYC), summing to 36 s.", "VASP, vdW-DF2 relaxation, 3 runs (spin-polarised): from 3.1 min (3 atoms, 432 k-points, 5 steps) to 8.6 min (6 atoms, 1,152 k-points, 3 steps) on 16 vCPUs, summing to 15 min.", "VASP, vdW-DF2 single point with band energies (6 atoms, 1,152 k-points, bands at 121 k-points, spin-polarised): 3.3 min on 16 vCPUs (Intel Xeon).", "Together these used 12 vCPU-hours."]}}